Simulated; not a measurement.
{"step": "CHCHCCH* + O* → CHCHCC* + OH*", "face": "Ru(10-15)", "about": "Part of a network of reactions for the thermal atomic layer deposition of Ru on itself. The slab was cut from the crystal at rev-vdW-DF2's lattice (a = 2.711, c = 4.276 Å), and is 7.2 Å thick, with its lowest 50% of atoms held. It has narrow (0001) terraces, between steps of both close-packed sorts. In rev-vdW-DF2's tests of this slab with Cl, CO and an adatom, a finer k-mesh than the energies' moved an energy of adsorption by up to 0.01 eV (0.6%), a wider cell (where the site was the same) by 0.01 eV (0.6%), and more held layers by 0.13 eV (7.0%), where the percentages are of those energies' mean size.", "method": "Plane-wave PAW DFT in our DFT code. rev-vdW-DF2 made the structures and vibrations, from starts that learned potentials proposed, and r²SCAN+rVV10, optB88-vdW and RPBE are single points on those structures. optB88-vdW is close kin to rev-vdW-DF2, so their agreement shows little, and RPBE has no dispersion, so it binds large fragments too weakly. A star marks what is adsorbed. Each fragment is alone in its cell on a clean face, where a film that grows is crowded and rough. Energies are electronic, with no zero-point energy unless they say so. The slab is Ru80, with its lowest 40 atoms held, in a cell of 1.35 nm² by 22.5 Å, with a dipole correction. Its k-mesh is 2×2 shifted for structures and 3×3 for energies, which are extrapolated from a Gaussian smearing of 0.2 eV. Each energy had a search for lower electronic states. rev-vdW-DF2's also tested for a magnet, and the other methods have spin only where it found one. Wavenumbers are with the slab held still, so by the reduced mass the stretch of a bond to one of its atoms is too low, by up to about half where that atom is much the lighter. Reactants and products are each at their lowest found, and apart, from runs that aren't among those timed here. Atoms count as bonded within 1.22 times the sum of their covalent radii plus 0.1 Å, and hollows of different stacking aren't told apart.", "search": "The learned potential PET-MAD began 18 scans and 40 guesses with the bonds half made, and refined the lowest, which it also tried at 24 other places. Another learned potential climbed from 32 copies of the lowest tops. DFT tried 2 of the lowest paths, and a lower one may exist. Moves between sites and conformers are taken to be faster than the step. One calculator jumped between all these structures, which is the likely cause of any warning on its trajectory's energy.", "known_errors": ["Against 15 barriers of small molecules on Ru, Rh, Ir and NiAl, derived from measurements (three are those of functionals that match molecular beams, one of them RPBE), the mean absolute error was 0.41 eV (46% of the mean size) in rev-vdW-DF2, 0.50 (55%) in r²SCAN+rVV10, 0.35 (39%) in optB88-vdW and 0.16 (18%) in RPBE. On average rev-vdW-DF2 put the 7 from the gas 0.56 eV (77%) too low, the 5 splittings on the surface 0.29 eV (31%) too low and the 3 recombinations 0.28 eV (22%) too high. In rev-vdW-DF2, 29 differences between them of over 0.2 eV (0.87 on average) were 58% off, and 86% had the right sign. So rev-vdW-DF2 missed our pass mark (0.2 eV and 25%, with differences under 50% off and 85% right in sign). RPBE met it. Trends between faces are barely tested. No measured case had a halogen, a precursor or a large ligand, or was on Mo or a silicide.", "A random 162 steps were searched again on PET-MAD alone, about three times as hard and from another seed. In rev-vdW-DF2 its top was over 0.1 eV lower (about 14% of a typical barrier) in 24, and that much higher in 11. Only 10 of the lower ones were converged saddles that lead to the products, and those were at most 0.5 eV lower.", "As a test of the program alone, VASP made r²SCAN+rVV10 single points on the same structures for 1099 steps of smaller fragments without spin. Its barriers differed from our DFT code's by a mean 0.004 eV (0.6% of their mean size), and by at most 0.03."], "outcome": "The top is a saddle that was converged on DFT's forces, with a negative curvature along its mode. DFT relaxations from its two sides gave the structures before and after it. Those could stop at 0.05 eV/Å, so either may be a shelf and no true minimum.", "top_above_the_reactants_eV": {"rev-vdW-DF2": 1.34, "r²SCAN+rVV10": 1.46, "optB88-vdW": 1.32, "RPBE": 1.22, "range": "0.24 eV, 18% of their mean size (0.14 eV without RPBE)"}, "reaction_energy_eV": {"rev-vdW-DF2": 0.14, "r²SCAN+rVV10": 0.12, "optB88-vdW": 0.11, "RPBE": -0.02, "range": "0.16 eV, of values near zero (0.03 eV without RPBE)", "signs": "too near zero to tell"}, "rates": {"about": "By transition-state theory, at kT/h over the highest in free energy of the top and the two sides, with no tunnelling, diffusion or count of equivalent paths. Where two fragments meet, a constant is per site, and is to be multiplied by both coverages. The adsorbate's atoms vibrate harmonically on a rigid slab, with imaginary modes and those under 50 cm⁻¹ raised to that, which understates the entropy of what is loosely bound.", "°C": [200, 300, 400], "forward": {"rev-vdW-DF2_zero_point_change_to_the_top_eV": -0.12, "rev-vdW-DF2_prefactor_over_the_top_at_300_°C_per_s": "1.4e+13", "log10_rate_constant_per_s": {"rev-vdW-DF2": [0.0, 2.4, 4.1], "r²SCAN+rVV10": [-1.1, 1.4, 3.2], "optB88-vdW": [0.3, 2.6, 4.2], "RPBE": [1.4, 3.5, 5.0], "range": [2.5, 2.1, 1.8], "range_without_RPBE": [1.4, 1.2, 1.0]}}, "backward": {"rev-vdW-DF2_zero_point_change_to_the_top_eV": -0.15, "rev-vdW-DF2_prefactor_over_the_top_at_300_°C_per_s": "3.7e+12", "log10_rate_constant_per_s": {"rev-vdW-DF2": [1.4, 3.4, 4.7], "r²SCAN+rVV10": [-0.1, 2.2, 3.7], "optB88-vdW": [1.3, 3.3, 4.7], "RPBE": [1.0, 3.0, 4.5], "range": [1.5, 1.2, 1.0], "range_without_RPBE": [1.5, 1.2, 1.0]}}}, "in_rev-vdW-DF2": {"apart": {"CHCHCCH*": "C to 2 Ru (×2); C to 1 Ru; C to 3 Ru", "O*": "O to 2 Ru", "CHCHCC*": "C to 3 Ru; C to 2 Ru (×2); C to 1 Ru", "OH*": "O to 2 Ru"}, "along_the_path": {"before": {"eV_against_the_top_on_the_structures_mesh": -0.83, "parting_C1–H2_Å": 1.09, "forming_H2–O8_Å": 2.68, "bonded": "C to 2 Ru (×3); C to 1 Ru; O to 2 Ru"}, "top": {"eV_against_the_top_on_the_structures_mesh": 0.0, "parting_C1–H2_Å": 1.42, "forming_H2–O8_Å": 1.22, "bonded": "C to 3 Ru (×2); C to 1 Ru; C to 2 Ru; O to 2 Ru"}, "after": {"eV_against_the_top_on_the_structures_mesh": -0.45, "parting_C1–H2_Å": 2.64, "forming_H2–O8_Å": 0.98, "bonded": "C to 3 Ru (×2); C to 1 Ru; C to 2 Ru; O to 2 Ru"}}, "at_the_top": {"bonds_to_the_slab_Å": {"C1–Ru(s)": [2.08, 2.25, 2.46], "C3–Ru(s)": [2.06, 2.4, 2.46], "C4–Ru(s)": [2.25], "C6–Ru(s)": [2.02, 2.18], "O8–Ru(s)": [2.0, 2.05]}, "own_bonds_Å": {"C1–C3": 1.37, "C3–C4": 1.43, "C4–H5": 1.1, "C4–C6": 1.43, "C6–H7": 1.1, "H2–O8": 1.22}, "bader_charge_e": -1.5, "bader_charges_e": {"C1": -0.43, "H2": 0.46, "C3": -0.32, "C4": -0.05, "H5": 0.06, "C6": -0.33, "H7": 0.05, "O8": -0.94}, "work_function_eV": {"clean": 4.87, "with_it": 4.82}, "d_band_centre_of_the_bonded_atoms_when_clean_eV": -1.42, "largest_move_of_a_slab_atom_Å": 0.12, "wavenumbers_cm-1": "1440i 154 230 236 247 274 352 392 409 466 522 548 606 728 835 878 1046 1110 1163 1185 1284 1476 2964 3015", "structure_Å": "C1 0.00 0.00 0.55; H2 1.27 -0.41 1.04; C3 -1.21 0.46 0.99; C4 -2.30 0.50 1.91; H5 -2.28 -0.12 2.82; C6 -3.39 1.39 1.63; H7 -4.20 1.44 2.37; O8 2.45 -0.68 1.16; Ru(s) 0.94 0.39 -1.45; Ru(s) -1.39 1.55 -0.75; Ru(s) -1.09 -1.21 -0.74; Ru(s) -3.42 -0.12 0.06; Ru(s) -3.67 2.65 0.07; Ru(s) 3.26 0.63 -0.10; Ru(s) 3.42 -1.99 -0.07"}}, "run_times": ["a search for a fragment's poses with the learned potential PET-MAD (87 atoms): 473 s on 16 vCPUs (AMD EPYC).", "a search for a step's saddles with the learned potential PET-MAD (88 atoms): 1,188 s on 16 vCPUs (Intel Xeon).", "rev-vdW-DF2 search for a saddle and its ends in our DFT code, with the learned potential PET-MAD choosing the steps (88 atoms): 971 s on 16 vCPUs (AMD EPYC).", "rev-vdW-DF2 relaxation of a slab in our DFT code (80 atoms): 45 s on 16 vCPUs (AMD EPYC).", "rev-vdW-DF2 single point on a slab in our DFT code, with a search for lower electronic states, 3 runs (80 to 88 atoms): 29 to 1,093 s each on 16 vCPUs (AMD EPYC, Intel Xeon).", "r²SCAN+rVV10 single point on a slab in our DFT code, with a search for lower electronic states, 2 runs (80 to 88 atoms): 156 to 619 s each on 16 vCPUs (AMD EPYC, Intel Xeon).", "optB88-vdW single point on a slab in our DFT code, with a search for lower electronic states, 2 runs (80 to 88 atoms): 54 to 126 s each on 16 vCPUs (AMD EPYC, Intel Xeon).", "RPBE single point on a slab in our DFT code, with a search for lower electronic states, 2 runs (80 to 88 atoms): 37 to 215 s each on 16 vCPUs (AMD EPYC, Intel Xeon).", "searches for saddles and their ends with a learned potential, and not DFT (88 atoms): 27 s on one shared H100.", "rev-vdW-DF2 force constants of an adsorbate by finite differences in our DFT code, 2 runs (88 atoms): 526 to 1,733 s each on 16 vCPUs (AMD EPYC, Intel Xeon)."]}